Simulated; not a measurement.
{"step": "SiH2Cl2* → SiH2Cl* + Cl*", "covered_by": "CH3*, 12 in the cell, or 7.8 a nm²", "face": "NbSi₂(10-12)", "about": "Part of a network of reactions for the thermal atomic layer deposition of NbSi2 on itself. The slab was cut from the crystal at rev-vdW-DF2's lattice (a = 4.810, c = 6.607 Å), and is 7.6 Å thick, with its lowest 52% of atoms held and Si outermost. In rev-vdW-DF2 it had the lowest surface energy, by only 1 to 3%, of 24 endings of 6 low-index faces that aren't polar, each in its smallest cell, at chemical potentials midway between those of the film's equilibria with its two neighbouring solids. In rev-vdW-DF2's tests of this slab with Cl, CO and an adatom, a finer k-mesh than the energies' moved an energy of adsorption by up to 0.006 eV (0.5%), a wider cell (where the site was the same) by 0.01 eV (1.0%), and more held layers by 0.03 eV (2.5%), where the percentages are of those energies' mean size.", "method": "Plane-wave PAW DFT in our DFT code. rev-vdW-DF2 made the structures and vibrations, from starts that learned potentials proposed, and r²SCAN+rVV10, optB88-vdW and RPBE are single points on those structures. optB88-vdW is close kin to rev-vdW-DF2, so their agreement shows little. RPBE has no dispersion, so it binds large fragments too weakly, to the slab and to each other. A star marks what is adsorbed. Energies are electronic, with no zero-point energy unless they say so. PET-MAD ran with D3 dispersion. The slab is Nb27Si60, with its lowest 45 atoms held, in a cell of 1.53 nm² by 25 Å, with a dipole correction. Its k-mesh is 2×2 shifted for structures and 3×3 shifted for energies, which are extrapolated from a Gaussian smearing of 0.2 eV. Each energy had a search for lower electronic states. rev-vdW-DF2's also tested for a magnet, and the other methods have spin only where it found one. In a bond or a structure the slab's atoms are marked (s) and the layer's (l), and z is from the slab's highest atom under the layer alone. Atoms count as bonded within 1.22 times the sum of their covalent radii plus 0.1 Å, and hollows of different stacking aren't told apart. Wavenumbers are with the slab held still, so by the reduced mass the stretch of a bond to one of its atoms is too low, by up to about half where that atom is much the lighter. The layer is held still too, so the stretch of a heavy atom's bond to one of its light atoms can be several times too low. The layer's copies are spectators, and whatever the equation names is added to them. Every structure has that same count, which stay whole on the slab but are arranged anew, and its energy is taken against the layer alone, as its own search arranged it, which needn't be the lowest way. What is added can squeeze the spectators into the rest of a small cell, which can cost more than on a wide face at this coverage. Only a metal atom that is added, bare or in a complex, may bond to spectators, and not if one of its ligands is their like. Any other bond to one counts as another species, and so as another step. Whether such a layer would form, or last at a process's temperature, isn't tested here. Each reactant and product is at its lowest found, in a cell of its own with the whole layer. But SiH2Cl2* was sought by landing the free molecule, so a lower form may lie behind a barrier. A path may pass through such a form, and the values still count from the given one.", "the_layer_alone_in_rev-vdW-DF2": {"copies_by_their_bonds": {"C to 1 Si": 6, "C to 1 Nb and 1 Si; H to 1 Nb": 5, "C to 1 Nb": 1}, "it_rebuilds_the_face": "It moves atoms of the slab by up to about 1.5 Å."}, "search": "The learned potential PET-MAD began 18 scans and 40 guesses with the bonds half made, tried tops in 64 further arrangements of the spectators, and refined the lowest. DFT tried 1 of its lowest paths, and a lower one may exist. Moves between sites, of the spectators too, are taken to be faster than the step.", "known_errors": ["Against 15 barriers of small molecules on Ru, Rh, Ir and NiAl, derived from measurements (three are those of functionals that match molecular beams, one of them RPBE), the mean absolute error was 0.41 eV (46% of the mean size) in rev-vdW-DF2, 0.50 (55%) in r²SCAN+rVV10, 0.35 (39%) in optB88-vdW and 0.16 (18%) in RPBE. On average rev-vdW-DF2 put the 7 from the gas 0.56 eV (77%) too low, the 5 splittings on the surface 0.29 eV (31%) too low and the 3 recombinations 0.28 eV (22%) too high. In rev-vdW-DF2, 29 differences between them of over 0.2 eV (0.87 on average) were 58% off, and 86% had the right sign. So rev-vdW-DF2 missed our pass mark (0.2 eV and 25%, with differences under 50% off and 85% right in sign). RPBE met it. Trends between faces are barely tested. No measured case had a halogen, a precursor or a large ligand, or was on Mo or a silicide.", "That check is of clean faces. Among spectators only two values were checked, water's binding among O on Ru and CO's barrier to burning among O on Rh (with 0.44 of a layer, against the measured 0.5), and the mean absolute error was 0.18 eV (20% of the mean size) in rev-vdW-DF2, 0.33 (37%) in r²SCAN+rVV10, 0.18 (21%) in optB88-vdW and 0.27 (30%) in RPBE. These are too few for a pass.", "A lower arrangement may exist. A fragment that is no step's reactant has seldom had such a start.", "Of 161 random states and tops on covered faces, a search twice as long from another seed found one lower by over 0.1 eV for 29 (18%), by 1.12 eV at most, and only a higher one for 25. It found one for 1 of the 2 that had none.", "In 14 random cases with no spin in the narrower cells, VASP's r²SCAN+rVV10 gave the saddles' heights over their two ends within 0.008 eV of this program's on average (1.0% of their mean size), and 0.04 eV at worst."], "outcome": "The top is a saddle that was converged on DFT's forces, with a negative curvature along its mode. DFT relaxations from its two sides gave the structures before and after it. Those could stop at 0.05 eV/Å, so either may be a shelf and no true minimum.", "top_above_the_reactants_eV": {"covered": {"rev-vdW-DF2": 0.91, "r²SCAN+rVV10": 0.97, "optB88-vdW": 1.17, "RPBE": 1.99, "range": "1.08 eV, 86% of their mean size (0.26 eV without RPBE)"}, "clean": {"r²SCAN+rVV10": 0.19, "optB88-vdW": 0.26}}, "top_above_the_free_molecule_eV": {"covered": {"rev-vdW-DF2": 0.61, "r²SCAN+rVV10": 0.69, "optB88-vdW": 0.71, "RPBE": 2.11, "range": "1.50 eV, 146% of their mean size (0.10 eV without RPBE)", "signs": "agree"}, "clean": {"r²SCAN+rVV10": -0.74, "optB88-vdW": -0.53, "RPBE": 0.18}}, "top_above_the_products_eV": {"covered": {"rev-vdW-DF2": 1.33, "r²SCAN+rVV10": 1.33, "optB88-vdW": 1.27, "RPBE": 1.35, "range": "0.08 eV, 6% of their mean size (0.06 eV without RPBE)"}, "clean": {"r²SCAN+rVV10": 0.99, "optB88-vdW": 0.89, "RPBE": 0.81}}, "reaction_energy_eV": {"covered": {"rev-vdW-DF2": -0.42, "r²SCAN+rVV10": -0.36, "optB88-vdW": -0.1, "RPBE": 0.64, "range": "1.06 eV, 279% of their mean size (0.32 eV without RPBE)", "signs": "differ, but only by RPBE's"}, "clean": {"rev-vdW-DF2": -0.71, "r²SCAN+rVV10": -0.79, "optB88-vdW": -0.64, "RPBE": -0.6}}, "rise_of_the_top_from_the_clean_face_eV": {"r²SCAN+rVV10": 1.43, "optB88-vdW": 1.24, "RPBE": 1.93, "signs": "agree"}, "rates": {"about": "By transition-state theory, at kT/h over the highest in free energy of the top and the two sides, with no tunnelling, diffusion or count of equivalent paths. Where two fragments meet, a constant is per site, and is to be multiplied by both coverages. The adsorbate's atoms vibrate harmonically on a rigid slab, with imaginary modes and those under 50 cm⁻¹ raised to that, which understates the entropy of what is loosely bound. They leave out the layer's own vibrations and the entropy of its arrangements.", "°C": [200, 300, 400], "forward": {"rev-vdW-DF2_zero_point_change_to_the_top_eV": -0.06, "rev-vdW-DF2_prefactor_over_the_top_at_300_°C_per_s": "2.5e+10", "log10_rate_constant_per_s": {"rev-vdW-DF2": [1.4, 3.0, 4.1], "r²SCAN+rVV10": [0.7, 2.4, 3.6], "optB88-vdW": [-1.4, 0.7, 2.1], "RPBE": [-10.1, -6.5, -4.0], "range": [11.5, 9.5, 8.1], "range_without_RPBE": [2.8, 2.3, 2.0]}}, "backward": {"rev-vdW-DF2_zero_point_change_to_the_top_eV": -0.02, "rev-vdW-DF2_prefactor_over_the_top_at_300_°C_per_s": "2.5e+12", "log10_rate_constant_per_s": {"rev-vdW-DF2": [-1.5, 1.0, 2.7], "r²SCAN+rVV10": [-1.5, 0.9, 2.6], "optB88-vdW": [-0.8, 1.5, 3.1], "RPBE": [-1.7, 0.8, 2.5], "range": [0.9, 0.7, 0.6], "range_without_RPBE": [0.7, 0.6, 0.5]}}, "from_the_gas": {"about": "Of an ideal gas that is trapped at every collision, and then either leaves or takes this step, on 15 sites a nm². It assumes a free way to where the path begins, which may be a ready hole in the layer, so the real chance may be orders of magnitude lower.", "collisions_per_site_and_s_at_10_Pa": [8000.0, 7300.0, 6700.0], "log10_chance_per_collision_if_the_way_in_is_free": {"rev-vdW-DF2": [-11.7, -10.5, -9.6], "r²SCAN+rVV10": [-12.5, -11.2, -10.2], "optB88-vdW": [-12.7, -11.3, -10.3], "RPBE": [-27.6, -23.7, -20.8], "range": [15.9, 13.2, 11.2], "range_without_RPBE": [1.0, 0.8, 0.7]}}}, "in_rev-vdW-DF2": {"apart": {"SiH2Cl2*": "it lies clear of the slab", "Cl*": "Cl to 2 Nb", "SiH2Cl*": "Si to 2 Nb and 1 Si; H to 1 Nb"}, "along_the_path": {"before": {"eV_against_the_top_on_the_structures_mesh": -0.06, "parting_Cl1–Si2_Å": 2.22, "bonded": "Si to 2 Nb and 1 Si; H to 1 Nb (×2)"}, "top": {"eV_against_the_top_on_the_structures_mesh": 0.0, "parting_Cl1–Si2_Å": 2.58, "bonded": "Cl to 1 Si; Si to 2 Nb and 1 Si; H to 1 Nb (×2)"}, "after": {"eV_against_the_top_on_the_structures_mesh": -0.16, "parting_Cl1–Si2_Å": 3.39, "bonded": "Cl to 1 Si; Si to 2 Nb and 2 Si; H to 1 Nb (×2)"}}, "at_the_top": {"bonds_to_the_slab_Å": {"Cl1–Si(s)": [2.34], "Si2–Nb(s)": [2.51, 2.62], "Si2–Si(s)": [2.56], "H3–Nb(s)": [1.91], "H4–Nb(s)": [1.88]}, "own_bonds_Å": {"Cl1–Si2": 2.58, "Si2–H3": 1.68, "Si2–H4": 1.72, "Si2–Cl5": 2.1}, "bader_charge_e": -1.0, "bader_charges_e": {"Cl1": -0.67, "Si2": 1.43, "H3": -0.55, "H4": -0.49, "Cl5": -0.72}, "work_function_eV": {"the_layer_alone": 3.68, "with_it": 3.97}, "wavenumbers_cm-1": "34i 106 122 141 177 206 222 241 492 511 633 975 1162 1451 1545", "to_the_nearest_spectators_Å": ["Cl1–H(l) 2.43", "H4–C(l) 2.46", "Cl5–H(l) 2.47"], "structure_Å": "Cl1 0.00 0.00 1.50; Si2 -2.16 -0.75 0.32; H3 -1.22 -2.13 0.46; H4 -2.50 0.91 0.04; Cl5 -3.00 -0.73 2.24; Si(s) 0.00 0.02 -0.84; Nb(s) -2.50 0.54 -1.81; Nb(s) -1.02 -2.34 -1.43; H(l) 0.08 2.26 0.62; C(l) -2.17 3.22 0.83; H(l) -5.05 -1.55 1.13"}}, "notes": ["SiH2Cl2* is bound differently on the clean face (Si to 2 Nb and 1 Si; H to 1 Nb (×2)), so the two faces' values are of unlike states.", "In RPBE the reactant lies above the free molecule at this structure, so barriers and rates from that state mean little there."], "doubts": ["The barrier to getting through the layer from the gas has no estimate here, and may be what limits this step.", "Some of these results are doubtful; see the notes after them."], "notes_on_the_results": {"doubts": ["SiH2Cl2*, with the layer, moves an atom of the slab by about 1.44 Å, so it doesn't simply lie on the face as that was cut.", "On PET-MAD 19 of 112 starts of SiH2Cl2* broke up, so it may split where it reaches the slab, as most of those starts put it in a ready hole in the layer. Its state is only the lowest that stayed whole.", "In rev-vdW-DF2 1 of 3 starts of SiH2Cl2* on the clean face didn't stay as they were. The lowest of those became SiHCl2* + H*, 0.22 eV above the given state, which may be short-lived.", "Cl*, with the layer, moves an atom of the slab by about 1.38 Å, so it doesn't simply lie on the face as that was cut.", "SiH2Cl*, with the layer, moves an atom of the slab by about 1.49 Å, so it doesn't simply lie on the face as that was cut.", "The top, with the layer, moves an atom of the slab by about 1.56 Å, so it doesn't simply lie on the face as that was cut."]}, "run_times": ["a search for a fragment's layers with the learned potential PET-MAD (167 atoms): 6,294 s on 16 vCPUs (AMD EPYC).", "anneals by molecular dynamics, and relaxations with a learned potential, and not DFT (135 atoms): 96 s on one shared H100.", "relaxations with a learned potential, and not DFT (135 atoms): 2 s on one shared H100.", "rev-vdW-DF2 relaxation of a slab in our DFT code, 5 runs (135 atoms): 147 to 368 s each on 16 vCPUs (AMD EPYC, Intel Xeon).", "rev-vdW-DF2 single point on a slab in our DFT code, with a search for lower electronic states, 3 runs (135 to 140 atoms): 59 to 393 s each on 16 vCPUs (AMD EPYC, Intel Xeon).", "a search for a fragment's poses with the learned potential PET-MAD (92 atoms): 770 s on 16 vCPUs (AMD EPYC).", "a search for a step's saddles with the learned potential PET-MAD, 2 runs (92 to 140 atoms): 513 to 2,201 s each on 16 vCPUs (AMD EPYC).", "a search for a fragment's poses among spectators with the learned potential PET-MAD (140 atoms): 2,255 s on 16 vCPUs (Intel Xeon).", "rev-vdW-DF2 search for a saddle and its ends in our DFT code, with the learned potential PET-MAD choosing the steps (140 atoms): 541 s on 16 vCPUs (Intel Xeon).", "r²SCAN+rVV10 single point on a slab in our DFT code, with a search for lower electronic states, 2 runs (135 to 140 atoms): 202 to 246 s each on 16 vCPUs (AMD EPYC).", "optB88-vdW single point on a slab in our DFT code, with a search for lower electronic states, 2 runs (135 to 140 atoms): 58 to 78 s each on 16 vCPUs (AMD EPYC).", "RPBE single point on a slab in our DFT code, with a search for lower electronic states, 2 runs (135 to 140 atoms): 40 to 64 s each on 16 vCPUs (AMD EPYC).", "rev-vdW-DF2 force constants of an adsorbate by finite differences in our DFT code (140 atoms): 615 s on 16 vCPUs (Intel Xeon)."]}